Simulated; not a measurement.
{"formula": "Hf2InB2", "space_group": "Cmmm", "property": "relaxed structure and formation energy", "method": {"name": "r²SCAN", "program": "dft", "known_error": "On alloys and other crystals with few anions or none in our tests, it missed measured formation enthalpies by 0.05 eV per atom and volumes by 1.5% on average. Its competing phases and elements may have used any of our builds. Put on one zero, their energies agreed within 0.13 meV per atom in nine of ten, but about one magnetic run in fifty ended in another state."}, "notes": ["A learned potential took the relaxation's first steps, and DFT finished it. No distortion of lower symmetry was looked for, except any that an order of spins or orbitals brings, so the crystal may be unstable against one.", "The values with spin–orbit coupling rest on a further run, with no atom moved. All the others leave it out.", "The hull is built from a list of measured and predicted phases of these elements, in the same method. Most of those were relaxed by a learned potential and then loosely by DFT, which in a few left the potential's cell as it was.", "In our tests the cohesive energies of 22 transition metals missed by 0.4 eV per atom on average, and a compound carries its elements' errors in proportion.", "The states at the Fermi level are averaged over about 0.1 eV."], "structure": {"cell": {"a": 3.114, "b": 14.159, "c": 3.361}, "sites": [["Hf", "4i", 0, 0.1537, 0], ["In", "2c", 0.5, 0, 0.5], ["B", "4j", 0, 0.2755, 0.5]], "relaxed_in": "r²SCAN", "before_relaxation": {"source": "a calculated one from the Open Quantum Materials Database", "space_group": "Cmmm", "cell": {"a": 3.126, "b": 14.217, "c": 3.368}, "sites": [["Hf", "4i", 0, 0.1538, 0], ["In", "2c", 0.5, 0, 0.5], ["B", "4j", 0, 0.2753, 0.5]]}}, "values": {"formation_energy_eV_per_atom": -0.67, "energy_above_hull_meV_per_atom": 112, "cohesive_energy_eV_per_atom": 6.17, "band_gap_eV": 0.0, "states_at_fermi_level_per_eV_per_atom": 0.29, "unenhanced_sommerfeld_coefficient_mJ_per_K2_per_mol_of_atoms": 0.68, "density_g_per_cm3": 11.06, "volume_Å3_per_atom": 14.82, "magnetic_order": "none", "formation_energy_with_spin_orbit_eV_per_atom": -0.672, "band_gap_with_spin_orbit_eV": 0.0, "states_at_fermi_level_with_spin_orbit_per_eV_per_atom": 0.3, "dimensions_of_bonding": 3, "is_polar": false, "nearest_neighbours_Å": {"B–B": 1.72, "Hf–B": 2.41, "In–In": 3.11}, "neighbours": {"Hf": "6 B (2 at 2.41 and 4 at 2.50 Å), 6 Hf (2 at 3.11, 2 at 3.14 and 2 at 3.36 Å) and 4 In at 3.16 Å", "In": "4 In (2 at 3.11 and 2 at 3.36 Å), 8 Hf at 3.16 Å and 2 B at 3.18 Å", "B": "2 B at 1.72 Å (130° apart) and 6 Hf (2 at 2.41 and 4 at 2.50 Å)"}, "lowest_mixture_of_other_formulas": [{"formula": "HfB2", "space_group": "P6/mmm", "share_of_atoms": 0.545, "formation_energy_eV_per_atom": -1.07, "structure_is_from": "the Materials Project"}, {"formula": "Hf5In3B", "space_group": "P6_3/mcm", "share_of_atoms": 0.327, "formation_energy_eV_per_atom": -0.396, "structure_is_by_analogy": true}, {"formula": "Hf2In5", "space_group": "P4/mbm", "share_of_atoms": 0.127, "formation_energy_eV_per_atom": -0.251, "structure_is_from": "the Materials Project"}], "energy_above_that_mixture_meV_per_atom": 76}, "notes_on_the_results": {"notes": ["The formation energy is relative to hcp Hf, tetragonal In and α-rhombohedral B.", "The crystal lies 112 meV per atom above another structure of this formula, one from our own calculations in space group P-6m2. That structure has a formation energy of −0.781 eV per atom and 14.8 Å³ per atom, and is listed with 5 atoms in its primitive cell. On its own mesh of k-points, that structure's gap is zero in r²SCAN.", "No lower state came from starting with parallel spins."]}, "run_times": {"relaxation_and_ground_state": ["The learned potential PET-MAD, first guess at the structure, which DFT may not use (5 atoms): 14 s on 4 vCPUs (AMD EPYC).", "r²SCAN single point, 5 runs (5 atoms): from 8 s (189 k-points, spin-polarised) to 17 s (1,296 k-points) on 4 vCPUs (AMD EPYC), summing to 60 s.", "r²SCAN relaxation, 2 runs (5 atoms): 16 s (560 k-points, 6 steps) and 23 s (480 k-points, 10 steps) on 4 vCPUs (AMD EPYC).", "r²SCAN relaxation (5 atoms, 1,296 k-points, 7 steps): 9 s on 16 vCPUs (AMD EPYC).", "r²SCAN single point with band energies (5 atoms, 640 k-points, bands at 490 k-points): 18 s on 4 vCPUs (AMD EPYC).", "r²SCAN single point with density of states (5 atoms, 240 k-points, 1,920-point k-mesh for the density of states): 10 s on 4 vCPUs (AMD EPYC).", "r²SCAN+SOC single point with density of states (5 atoms, 240 k-points, 1,920-point k-mesh for the density of states): 15 s on 16 vCPUs (AMD EPYC).", "Together these used 16 vCPU-minutes."]}}